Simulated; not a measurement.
{"formula": "Y2OS2", "space_group": "P2_1/c", "property": "point defect", "of": {"defect": "S vacancy", "site": ["S", "4e", 0.4241, 0.2234, 0.4694]}, "method": {"name": "DD-RSH-CAM supercell at one k-point, with the atoms held where r²SCAN left them after a search in PBEsol, and corrected for its size", "program": "VASP 6.6.1, with our DFT code for the band gap and the permittivities, and pydefect 0.10.1 for the correction", "known_error": "Seven anion vacancies' levels were 0.2 eV from measured ones on average."}, "notes": ["In our tests on nine oxides of Zn, Cd or main-group metals, DD-RSH-CAM's gap was always wider than the measured one, by 0.7 eV on average. So this gap may be too wide, and levels may lie nearer one edge or both than is given.", "The remaining notes are on the crystal's structure and ground state.", "The gap in r²SCAN is typically 20 to 30% too narrow, by our tests."], "caution": "Some of these results are doubtful; see the notes after them.", "values": {"host_band_gap_eV": 4.05, "stable_charges": [2, 1, 0], "further_charges_may_be_stable": true, "transition_levels": [{"charges": "+2/+1", "above_valence_band_eV": 2.47, "below_conduction_band_eV": 1.58}, {"charges": "+1/0", "above_valence_band_eV": 3.08, "below_conduction_band_eV": 0.97}]}, "structure": {"cell": {"a": 8.282, "b": 6.89, "c": 6.866, "beta": 99.48}, "sites": [["Y", "4e", 0.0757, 0.1444, 0.3217], ["Y", "4e", 0.3612, 0.5541, 0.2497], ["O", "4e", 0.1166, 0.0872, 0.6494], ["S", "4e", 0.1801, 0.6335, 0.5758], ["S", "4e", 0.4241, 0.2234, 0.4694]], "relaxed_in": "r²SCAN", "starting_structure": "a measured one from the Crystallography Open Database"}, "ground_state": {"method": "r²SCAN", "program": "our DFT code", "energy_above_hull_meV_per_atom": 11, "magnetic_order": "none"}, "notes_on_the_results": {"notes": ["Charges from +2 to 0 were calculated, in a supercell of 60 atoms whose images lie 9.7 Å apart. There, at one mean-value k-point, away from Γ, VASP relaxed seven defect structures with PBEsol, and then, with r²SCAN, the best at each charge that the defect held. A relaxation stops, often at its first step in the second functional, once it is predicted to gain under 4 meV more in the first or 8 meV in the second, and that gain is counted. One that runs out of steps may have up to 50 meV left. The size correction (after Kumagai and Oba) uses a static permittivity of 15.8 to 17.3 by axis. Of two sites it is on the one that is lowest at a charge of +2, by 0.04 eV in PBEsol. Its other charges were started only there, and on another site its levels may differ.", "VASP then ran DD-RSH-CAM on three of the defect's structures and on the perfect cell, with the atoms held. Those are the states that were stable in r²SCAN or might become so, and the hybrid hasn't tested any other charge. The valence-band top is the perfect cell's highest level, moved by r²SCAN's step from its k-point to the true top, and the gap of 4.0 eV is DD-RSH-CAM's by our DFT code. DD-RSH-CAM's share of exact exchange falls from 100% at short range to 18% at long range, which is the inverse of the crystal's electronic permittivity, and is half way between at 0.4 Å.", "As the Fermi level rises through the gap, the defect's charge goes from +2 to +1, then 0. (+2/+1) lies 2.47 eV above the valence-band top and 1.58 eV below the conduction-band bottom. (+1/0) lies 3.08 eV above the valence-band top and 0.97 eV below the conduction-band bottom. No negative state was found to be stable in the gap.", "Counting from the valence-band top, the study from r²SCAN's energies, in HSE06's gap of 3.6 eV, has (+2/+1) at 2.16 eV; (+1/0) at 2.80 eV. That puts (+2/+1) 1.42 eV and (+1/0) 0.78 eV below HSE06's conduction-band bottom.", "At a charge of +2, its 5 nearest Y (at first 2.74 to 2.95 Å away) move about 0.2 Å outwards, its nearest O (at first 3.15 Å away) moves about 0.1 Å inwards, and its nearest S (at first 3.33 Å away) moves about 0.3 Å inwards. At a charge of +1, with one unpaired electron and 62% of the atoms' spin on three Y, its 5 nearest Y (at first 2.74 to 2.95 Å away) move about 0.1 Å outwards, its nearest O (at first 3.15 Å away) moves about 0.1 Å inwards, and its nearest S (at first 3.33 Å away) moves about 0.2 Å inwards. At a charge of 0, its 5 nearest Y (at first 2.74 to 2.95 Å away) move by under 0.05 Å on average, its nearest O (at first 3.15 Å away) moves about 0.05 Å inwards, and its nearest S (at first 3.33 Å away) moves about 0.1 Å inwards.", "No run was made at a negative charge, since the search stops where PBEsol shows no level of the defect's own for more electrons, so such a state isn't ruled out."]}, "run_times": {"this_property": ["Our DFT code, r²SCAN DFPT permittivity and Born charges with their ground state (20 atoms, 24 k-points, further k-points of its own for the field's response): 24 s on 16 vCPUs (AMD EPYC).", "Our DFT code, RPA@r²SCAN dielectric matrix at one q-point with its ground state (20 atoms, 2 k-points, 1,612 empty bands, 150 eV screening cutoff): 54 s on 16 vCPUs (AMD EPYC).", "Our DFT code, DD-RSH-CAM single point (20 atoms, 24 k-points): 2.0 min on 16 vCPUs (AMD EPYC).", "Our DFT code, DD-RSH-CAM's screened stand-in single point with band energies (20 atoms, 24 k-points, bands at 1 k-point): 2.9 min on 16 vCPUs (AMD EPYC).", "Our DFT code, r²SCAN single point (20 atoms, 24 k-points): 11 s on 4 vCPUs (AMD EPYC).", "Our DFT code, HSE06 single point with band energies (20 atoms, 24 k-points, bands at 1 k-point): 1.8 min on 16 vCPUs (AMD EPYC).", "Our DFT code, r²SCAN single point with band energies (20 atoms, 54 k-points, bands at 4 k-points): 18 s on 4 vCPUs (AMD EPYC).", "Our DFT code, r²SCAN DFPT Γ-point phonons, permittivity and Born charges with their ground state (20 atoms, 24 k-points, further k-points of its own for the field's response): 55 s on 16 vCPUs (AMD EPYC).", "pydefect, finite-size charge corrections, 9 runs: 2 to 3 s each on 4 vCPUs (AMD EPYC), summing to 23 s.", "Its runs, timed or not, include those on the perfect crystal, and the semilocal search for the defect's structures."]}}